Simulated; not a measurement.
{"formula": "Li2SnSe3", "space_group": "Cc", "property": "band gap", "method": {"name": "HSE06, without phonons or spin–orbit coupling, but for the values that name the coupling", "program": "dft", "known_error": "In our tests on 150 semiconductors to which it gave 1 to 4 eV, HSE06 missed the measured gap by 0.3 eV on average, and was up to about 1 eV too narrow in ionic ones."}, "notes": ["The change that spin–orbit coupling makes to the gap is from HSE06 made self-consistent with it.", "In our tests on 16 gaps under 4 eV, HSE06 with the coupling was 0.2 eV narrower than measured on average, and it can be 1 eV narrower in an ionic crystal."], "structure": {"cell": {"a": 12.522, "b": 7.21, "c": 7.826, "beta": 120.98}, "sites": [["Li", "4a", 0, 0.0658, 0], ["Li", "4a", 0.1739, 0.4123, 0.5264], ["Sn", "4a", 0.3172, 0.0852, -0.0068], ["Se", "4a", 0.1235, 0.0972, 0.3746], ["Se", "4a", 0.2921, 0.4174, 0.897], ["Se", "4a", 0.4575, 0.0797, 0.3828]], "relaxed_in": "r²SCAN+rVV10", "starting_structure": "a measured one from the Crystallography Open Database"}, "values": {"band_gap_eV": 2.21, "gap_type": "direct", "valence_top_at": "Γ", "conduction_bottom_at": "Γ", "least_direct_gap_eV": 2.21, "band_gap_with_spin_orbit_eV": 2.12, "least_direct_gap_with_spin_orbit_eV": 2.12}, "ground_state": {"method": "r²SCAN+rVV10", "program": "dft", "energy_above_hull_meV_per_atom": 0, "band_gap_eV": 1.69, "band_gap_with_spin_orbit_eV": 1.62, "magnetic_order": "none"}, "run_times": {"this_property": ["HSE06 single point with band energies (12 atoms, 36 k-points, bands at 3 k-points): 40 s on 16 vCPUs (Intel Xeon).", "HSE06 single point (12 atoms, 16 k-points): 9 s on 16 vCPUs (AMD EPYC).", "HSE06+SOC single point (12 atoms, 16 k-points): 52 s on 16 vCPUs (AMD EPYC).", "Together these used 27 vCPU-minutes."]}}